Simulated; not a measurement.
{"formula": "BaAu4Sn4", "space_group": "C2/m", "property": "orbital make-up of the electronic states", "method": {"name": "r²SCAN, with Löwdin's projections of the states", "program": "our DFT code", "known_error": "In our tests on 61 crystals, our DFT code and VASP agreed within 0.05 eV on a centre and 1 point on a share nine times in ten, but another choice of orbitals often changes a share by 10 to 60% of itself, and typically moves a centre by 0.1 eV, or by 0.3 for an early metal's d and 0.7 for a metal's p."}, "notes": ["Our DFT code projects the states on free atoms' orbitals, made orthogonal by Löwdin's method, and our own script averages over energy, so counts and shares are approximate.", "A shell's centre is the mean energy of the middle 80% of its filled states, over all its element's atoms, and its marks are the means around their 10% and 90% points. Its count includes its share of the bonds, so a formally empty shell has one too.", "Energies are from the Fermi level, and states are counted down to −12 eV, or −17 for Ba 5p, Sn 5s and Sn 5p. A shell may have gaps between its marks, so its centre is a mean and needn't be a level. Weight in a distant band can pull a mark far out, and the centre too.", "Densities of states are of both spins, and are converged to about 5%, except beside narrow peaks and in dips. Those at the Fermi level are averaged over about 0.1 eV, so beside a steep edge they take in its tail.", "The rest of the states lies in shells that aren't named, such as most elements' outer s, or in no orbital, as between the atoms. Most metals' empty p shells aren't projected on, so their neighbours' counts and shares take in part of that weight.", "The empty d shell of Ba is projected on for the shares, and not for the counts.", "The d shell of Ba is wide enough to take in part of the neighbours' states, so its weight at the Fermi level can be too high.", "These states are calculated without spin–orbit coupling, which would split Au 5d, Ba 5p and Sn 5p."], "values": {"filled_shells": {"Ba 5p": {"electrons_per_atom": 6.0, "centre_eV": -13.92, "lower_mark_eV": -14.0, "upper_mark_eV": -13.6}, "Au 5d": {"electrons_per_atom": 9.7, "centre_eV": -4.91, "lower_mark_eV": -5.9, "upper_mark_eV": -3.6}, "Sn 5s": {"electrons_per_atom": 1.7, "centre_eV": -7.18, "lower_mark_eV": -9.8, "upper_mark_eV": -1.9}, "Sn 5p": {"electrons_per_atom": 2.8, "centre_eV": -3.25, "lower_mark_eV": -7.0, "upper_mark_eV": -0.5}}, "states_at_the_fermi_level_per_eV_per_atom": 0.44, "mean_states_per_eV_per_atom_in_ranges_from_the_fermi_level": {"−1.5 to 0 eV": 0.41, "−0.3 to 0 eV": 0.41, "0 to 0.3 eV": 0.39, "0 to 1.5 eV": 0.39}, "shares_at_the_fermi_level_percent": {"Sn 5p": 50, "Ba 5d": 14, "Au 5d": 9, "Sn 5s": 9, "the rest": 17}, "states_at_the_fermi_level_per_eV_per_atom_of_its_element": {"Ba 5d": 0.56, "Au 5d": 0.093, "Sn 5s": 0.09, "Sn 5p": 0.5}}, "structure": {"cell": {"a": 12.783, "b": 4.866, "c": 9.906, "beta": 129.87}, "sites": [["Ba", "2a", 0, 0, 0], ["Au", "4i", 0.2976, 0, 0.6718], ["Au", "4i", 0.4274, 0, 0.2024], ["Sn", "4i", 0.1996, 0, 0.8471], ["Sn", "4i", 0.3505, 0, 0.4391]], "relaxed_in": "r²SCAN", "starting_structure": "a calculated one from the Alexandria database"}, "ground_state": {"method": "r²SCAN", "program": "our DFT code", "energy_above_hull_meV_per_atom": 59, "magnetic_order": "none"}, "notes_on_the_results": {"notes": ["Within 1.5 eV of the Fermi level the density of states, per eV and atom and averaged over about 0.1 eV, is highest (0.52) at −1.05 eV. Within 1.5 eV of the Fermi level it is lowest (0.33) at the upper end of that range."]}, "run_times": {"this_property": ["Our DFT code, r²SCAN single point with density of states, 2 runs (9 atoms, 8×8×8 k-mesh, 15×15×15 k-mesh for the density of states): 91 s to 1.7 min each on 16 vCPUs (AMD EPYC).", "Of these, the runs added for the analysis of the shells (methods run: r²SCAN) used 24 vCPU-minutes.", "Of these, the runs added for the analysis of the Fermi level (methods run: r²SCAN) used 27 vCPU-minutes.", "A calculation may also rest on runs that weren't added for it."]}}